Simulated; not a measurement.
{"film": "W", "face": "W(110)", "precursor": "WH2Cp2", "co_reactants": ["HCHO"], "abbreviations": {"CpH": "cyclopentadiene, C5H6", "Cp": "cyclopentadienyl, C5H5"}, "about": "A calculated cycle of thermal atomic layer deposition (ALD), in growth on one face of the film itself, so it says nothing of nucleation on another material. Its values are calculated, and use a measurement only where they say so. The precursor and the process may never have been tried, and volatility wasn't calculated. * marks an adsorbed species, (g) a gas and (s) a solid. Formulas show which atoms are joined, and no multiple bonds.", "caveat": "In rev-vdW-DF2's tests of this slab with Cl, CO and an adatom, a finer k-mesh than the energies' moved an energy of adsorption by up to 0.04 eV (2.1%), a wider cell (where the site was the same) by 0.010 eV (0.5%), and more held layers by 0.02 eV (0.8%), where the percentages are of those energies' mean size.", "series": ["Thermal ALD on W(110) with HCHO, in which the metal's precursor changes", "Thermal ALD on W(110) from WH2Cp2, in which the co-reactant changes", "Thermal ALD from WH2Cp2 and HCHO, in which the film or its face changes"], "conditions": "WH2Cp2 at 10 Pa for 2 s, then HCHO at 100 Pa for 10 s, each followed by 5 s in vacuum.", "method": {"slab": "The slab was cut from the crystal at rev-vdW-DF2's lattice (a = 3.172 Å), and is 6.7 Å thick, with its lowest 50% of atoms held.", "dft": "Plane-wave PAW DFT in our DFT code. Each adsorbed fragment and each step was calculated alone on a slab about 11 to 14 Å wide. Learned potentials proposed poses and paths, and rev-vdW-DF2 gave the structures and the adsorbates' harmonic vibrations. r²SCAN+rVV10, optB88-vdW and RPBE are single points on those. optB88-vdW is close kin to rev-vdW-DF2, so their agreement shows little. RPBE has no dispersion, and can leave a molecule unbound on those structures, which acts as a false barrier to its landing, so its kinetics means little for bulky precursors.", "network": "The steps were listed by rule: the loss of each ligand, the scissions of small fragments, chosen transfers of H and of ligands, and the ways to volatile products. A step outside that list may be faster. A metal complex or silane that any of our cycles doses is taken only in the pose in which it lands, even where a step makes it on the face. Some have a form that is lower by 0.2 to about 2 eV, so such a step can be far too slow. A larger ligand breaks down only by the one or two routes that a rough search with the learned potential PET-MAD found easiest, and takes H in one order. That choice matters: for one Ru precursor, adding other cycles' carbon fragments cut the growth 7 to 600 times, and the precursor's own deposition thousands of times.", "rates": "Harmonic transition-state theory, on the adsorbates' own modes less a saddle's lowest, with those under 50 cm⁻¹ raised to that, and ideal gases with their full entropy. There's no tunnelling, and equivalent paths count once. Diffusion and a molecule's landing in its adsorbed state are assumed to have no barrier. An atom joins or leaves a solid, with no barrier, as a bare adatom. On a flat face a lone one usually lies well above the solid, so the last ligand may leave more easily at a real step or island. A metal atom can also do so with one of the face's O, as at a kink, and in a further run with one halogen. Either can give etching, which may or may not be real. Where DFT's layers of a compound film's own elements, or of Al or Zn, gather into islands, atoms also pass straight between those and the solids, which can speed etching as well as growth, though a step's values are a lone adatom's. Other atoms first have to leave theirs.", "simulation": "Our own mean-field rate equations, with 15 sites a nm² and nothing fitted to measurements, ran from the clean face for up to 100 cycles. Residues can go on building up for thousands, so even a growth that isn't marked as still changing may later fall, or stop. By-products never return, one with a metal, Si or B but no C or H leaves no faster than its vapour pressure in that functional allows (where it isn't also a reactant, and the calculated solids and 100 Pa of O2 can make it up; RPBE's is often many powers of ten above the others', and can give false etching), and the face keeps its structure. In a cycle, residues stay on top and block the face, and a solid that their chemical potentials favour is only noted. The precursor was also run by itself, on the steps that all its cycles on this face share, and once more with its metal's carbides, nitrides, oxides and phosphides free to grow and one atomic layer of the film within reach. Any carbon of its own can also become graphite, with no barrier, in a third such run, and in no other. In those three its own O, and its N except on a nitride, are crowded as its other fragments are. No other solid has a surface of its own, so the model can miss the growth of an oxide that ends a real window. The cycles ended sooner only where they repeated exactly, or were very slow to integrate. Any others are marked as still changing if their deposit varied by over 5% plus 0.005 atoms a nm² in the last 30, unless they swing. A swing's mean can depend on the time steps. Bare foreign adatoms that are under 1e-20 a site name no solid, unless the face also holds islands of them, or bare carbon chains.", "crowding": "A fragment's binding weakens as in DFT's layers of it, or of one with the same two or more atoms other than H, and steeply beyond the densest, which a small cell can make too sharp for a large ligand. Any other, and NH3, is raised by the layer's spreading pressure times its van der Waals footprint, and if it's volatile by at most its binding. Any attraction in DFT's layers is left out, unless single atoms gather into islands. A gas with a calculated vapour pressure counts as volatile above 1e-4 Pa, a sharp switch that can itself start or stop the growth. Only this cycle's own layers lend their curves, so another cycle on this face may crowd the same fragment differently. A molecule that may lie on top of the layer takes almost no room, so one that evaporates slowly can pile up past a layer. A metal complex's saddle is raised as its reactants are, and any other by the mean of its two sides. There are no hydrogen bonds between unlike species, so NH3 and H2O are hindered too much. In 5678 of our rev-vdW-DF2 calculations of a fragment or a saddle in a layer of another, made after this rule was chosen, the mean rise was 0.52 eV, and 0.80 eV by this rule, whose mean error was 0.50 eV (77% of the rises' mean size). 40% of those layers were of O, CO, Cl or F, and 75% on pure metals. A full layer can jam, since a step's products need their whole size in it, which can give a false lack of growth. Growth can be very sensitive to those sizes: making one residue 7% smaller cut one cycle's a hundredfold, and giving fragments that differ only in H their own sizes, in place of one, moved some onsets by over 200 K, in several functionals alike. The model also assumes that H crowds only H, that bare metal atoms crowd only each other, that a co-reactant's own O, N, halogen, Si, B, Al or Zn species crowd only each other (but for O beside a halide or oxide precursor), and that all the rest crowd each other. In DFT's layers those groups do crowd each other. The assumption stands in for a real layer's defects and for reactions on top of it, so the groups' amounts can add up to more than a real face holds. One further run has a single group. Where a layer was calculated in two cells, and its lone fragment binds more strongly in the wider one than in the narrower, that gain is left out, as is any smaller repulsion."}, "checks_against_measurements": ["This model missed our pass mark against published processes (70% of each outcome right, and temperatures within 50 K, better than guessing their median and 75% in order). So did an earlier version, whose cases guided its changes. It ran at its own doses, on flat faces, and is fitted to no case, but wasn't built blind to any. Growth counted, self-limited or not, at any temperature that the paper tried, unless one foreign solid stayed favoured. The figures are rev-vdW-DF2's. Its new cases are too few for a pass. Of 6 processes that grew the metal, it grew it in 3, but all of those are just old cases with one more dose. In 6 that grew an oxide or a nitride, it grew no metal, but nothing else either. For 7 precursors, its temperatures of decomposition were a mean 219 K from the published ones (42% of the absolute temperature; +162 K with its sign), or 120 K (23%; +40 K) if their carbon can become graphite, against 85 K for guessing their median. Many of the published ones are only upper bounds, and one is disputed. On the old cases, which are no test of the changes, it grew the metal in 19 of the 24 that did (RPBE in 4, and rev-vdW-DF2 in 2 if every adsorbate crowds every other), and wrongly in 3 of the 11 that didn't. It was off by 78 K (16%; +58 K) in 18 lowest reported temperatures of growth, against 47 K for guessing, and by 267 K (50%; +255 K) in 8 of decomposition, or 126 K (24%; +37 K) with graphite, against 86 K. Temperatures outside 50 to 650 °C count as those ends, and without graphite 9 of the 15 precursors didn't decompose below 650 °C. Most of the processes that grew the metal burn the ligands of Ru, Rh or Ir, and none confirms the model's growth from a chloride, or of a silicide or an aluminide.", "The model also missed our pass mark on published processes for Co, Cu, Ni, Pt, W and four nitrides, with no silicide or aluminide among them. They were listed beforehand, but the model was then changed after runs on closely related cycles, and a few weren't calculated. In rev-vdW-DF2 it grew the metal in 13 of 15 that did (7 if every adsorbate crowds every other, and 4 in RPBE), though two of those were only a Cu precursor's own decomposition. The count stayed at 13 until more of nitrogen's steps were added, which made it 14, but that came after these results had been seen, so the gain is no test. It grew the metal in just 2 of 12 more that had been set aside as poorer tests. It grew a conducting nitride in 2 of 10 that did, and only from 450 °C. Of 28 that gave an oxide, another nitride or nothing, it wrongly grew the conductor in 11 (4 with that crowding), and nothing in 14. With O₂ or O₃ as the only co-reactant, all 12 processes of Co, Cu, Ni and W really gave oxides, but it gave the metal in 7. It was off by a mean 122 K (23% of the absolute temperature; +89 K with its sign) in 11 lowest reported temperatures of growth, most of all on the nitrides, against 79 K for guessing their median. In 11 temperatures of decomposition, many only bounds and none on Cu or Ni, it was off by 264 K (51%; +264 K), or 135 K (26%; +84 K) with graphite, against 66 K. Those figures count as 650 °C the 2 that didn't grow below that, and the 7 that didn't decompose (1 with graphite).", "Against the tabulated enthalpies of 26 whole reactions of 12 precursors (halides, carbonyls and RuO₄), for each molecule of precursor, the mean absolute error was 1.57 eV (47% of the mean size) in rev-vdW-DF2, 1.59 (47%) in r²SCAN+rVV10, 1.94 (57%) in optB88-vdW and 1.76 (52%) in RPBE. Every one was too far uphill in every method, so the methods' spread doesn't show this error. VASP repeated three of them in all but RPBE, and was a further 0.05 to 0.36 eV uphill (2% to 13% of the error). In rev-vdW-DF2, 93 differences between them of over 0.3 eV (5.1 on average) were 15% off, and 95% had the right sign. So rev-vdW-DF2 missed our pass mark (0.5 eV and 15%). For 3 that burn two precursors' ligands, the mean absolute error was 5.53 eV (8.9% of the mean size) in rev-vdW-DF2, 4.46 (7.1%) in r²SCAN+rVV10, 5.67 (9.1%) in optB88-vdW and 4.88 (7.8%) in RPBE. So rev-vdW-DF2 missed our pass mark (the same).", "Against 15 barriers of small molecules on Ru, Rh, Ir and NiAl, derived from measurements (three are those of functionals that match molecular beams, one of them RPBE), the mean absolute error was 0.41 eV (46% of the mean size) in rev-vdW-DF2, 0.50 (55%) in r²SCAN+rVV10, 0.35 (39%) in optB88-vdW and 0.16 (18%) in RPBE. On average rev-vdW-DF2 put the 7 from the gas 0.56 eV (77%) too low, the 5 splittings on the surface 0.29 eV (31%) too low and the 3 recombinations 0.28 eV (22%) too high. In rev-vdW-DF2, 29 differences between them of over 0.2 eV (0.87 on average) were 58% off, and 86% had the right sign. So rev-vdW-DF2 missed our pass mark (0.2 eV and 25%, with differences under 50% off and 85% right in sign). RPBE met it. Trends between faces are barely tested. No measured case had a halogen, a precursor or a large ligand, or was on Mo or a silicide.", "Against 9 binding energies of H, O and small molecules on Ru, Rh and Ir, derived from measurements, the mean absolute error was 0.33 eV (29% of the mean size) in rev-vdW-DF2, 0.49 (43%) in r²SCAN+rVV10, 0.33 (29%) in optB88-vdW and 0.29 (25%) in RPBE. In rev-vdW-DF2, all of them were too strong. RPBE's error is mostly that of NH₃ and two alkanes, which it binds too weakly or not at all. In rev-vdW-DF2, 7 differences between them of over 0.2 eV (0.61 on average) were 25% off, and 100% had the right sign. So rev-vdW-DF2 missed our pass mark (0.2 eV and 25%, with differences under 50% off and 85% right in sign). Trends between faces are barely tested. No measured case had a halogen, a precursor or a large ligand, or was on Mo or a compound."], "this_network": {"fragments": 64, "steps": {"with a saddle": 94, "with no saddle on their lowest proposed path": 2, "with an estimated top": 1, "left out for want of a value": 2}, "layers": 12, "left_out": ["WH* + H* → W* + H2*", "WH2* + H* → WH* + H2*"]}, "how_steps_are_given": "Each functional's list is the reaction energy and the barrier (electronic, in eV), and log10 of the rate constant per second at 200, 300 and 400 °C. All are for the bare face, and count from reactants that lie apart, so crowding changes them. A rate is the constant times each reactant's coverage, and a landing's is for one site at its dose's pressure. The bonds and the prefactor are rev-vdW-DF2's, and the prefactor goes with the electronic barrier at 300 °C. The lists of fastest steps rank only scissions, chosen transfers and desorption, and not additions or most other reverse steps, which may be faster.", "cycle": {"simulation": "rev-vdW-DF2's at 500 °C", "outcome": "self-limited growth, with solid C favoured", "its last cycle's balance for each W atom, to two figures, without traces but with side reactions, which an endless supply of gas can make huge": "WH2Cp2(g) + 2.4e+06 HCHO(g) → W(s) + 14 CO2(g) + 12 C2H2(g) + 2.4e+06 CO(g) + 2.4e+06 H2(g)", "doubt": "For its gases to leave at 500 °C, the model's crowding has to weaken their binding: C2H2's by at least 1.7 eV. On a real face they may stay, or react in another way.", "route": "One closed route along that cycle's net flows, for one unit of W. Others run beside it, so its net reaction needn't be the balance.", "net": {"reaction": "WH2Cp2(g) + 5 HCHO(g) → W(s) + 5 C2H2(g) + 5 CO(g) + 6 H2(g)", "electronic energy, and free energy at 200, 300 and 400 °C with each gas at 1 bar, in eV": {"rev-vdW-DF2": [12.42, 4.14, 2.69, 1.23], "r²SCAN+rVV10": [13.24, 4.96, 3.51, 2.05], "optB88-vdW": [11.84, 3.56, 2.12, 0.65], "RPBE": [10.92, 2.64, 1.2, -0.27]}, "agreement": "The functionals agree on the sign at 300 °C, where they differ by up to 2.31 eV, or 97% of its mean size.", "by_other_methods": {"about": "Enthalpy at 298 K, partly from measurement. The gases and the solid's free atoms are in each method, in Gaussians, with rev-vdW-DF2's vibrations. The atoms condense by their elements' measured enthalpies of sublimation (CRC Handbook, 2000), and a compound forms from its elements in rev-vdW-DF2. It has no spin–orbit coupling, whose lowering of a heavy atom would put deposition further downhill. No rate or simulation uses it. Against the tabulated enthalpies of 12 reductions of gaseous halides and oxides by H₂, the mean absolute error was 0.46 eV (20% of the mean size) in ωB97M-V, 0.55 (23%) in ωB97M(2) and 0.35 (15%) in CCSD(T). So ωB97M-V missed our pass mark (0.5 eV and 15%). On the 26 reactions by which the slabs' methods were checked, the mean absolute error was 0.72 eV (21% of the mean size) in ωB97M-V, 0.85 (25%) in ωB97M(2) and 0.32 (9.4%) in CCSD(T). On the 3 that burn ligands, the mean absolute error was 1.68 eV (2.7% of the mean size) in ωB97M-V, 1.68 (2.7%) in ωB97M(2) and 0.32 (2.1%) in CCSD(T) (on the 1 that gave a value). No scored case had Rh or Ir.", "enthalpy_at_25_°C_eV": {"CCSD(T)": 9.01, "ωB97M-V": 9.34, "ωB97M(2)": 9.94}}}, "doses": [{"dose": "WH2Cp2", "sum": "WH2Cp2(g) → W(s) + 6 H2(g) + 4 C2* + 2 C*", "steps": [{"step": "WH2Cp2(g) → WH2Cp2*", "rev-vdW-DF2": [-5.02, 0.0, 3.7, 3.6, 3.6], "r²SCAN+rVV10": [-5.53, 0.0, 3.7, 3.6, 3.6], "optB88-vdW": [-4.8, 0.0, 3.7, 3.6, 3.6], "RPBE": [-2.82, 0.0, 3.7, 3.6, 3.6]}, {"step": "WH2Cp2* → WHCp2* + H*", "rev-vdW-DF2": [-0.16, 0.25, 11.5, 11.9, 12.2], "r²SCAN+rVV10": [-0.29, 0.2, 12.0, 12.3, 12.5], "optB88-vdW": [-0.1, 0.3, 11.0, 11.5, 11.8], "RPBE": [-0.23, 0.23, 11.7, 12.1, 12.3], "bonds_at_the_saddle": "W–H 2.35 Å", "log10_prefactor": 14.1}, {"step": "WHCp2* → WCp2* + H*", "rev-vdW-DF2": [-0.19, 0.14, 12.1, 12.2, 12.4], "r²SCAN+rVV10": [-0.31, 0.14, 12.1, 12.3, 12.4], "optB88-vdW": [-0.13, 0.18, 11.6, 11.9, 12.0], "RPBE": [-0.13, 0.25, 11.0, 11.3, 11.6], "bonds_at_the_saddle": "W–H 2.36 Å", "log10_prefactor": 13.5}, {"step": "WCp2* → W(cyclo[CCHCHCHCH])(Cp)* + H*", "rev-vdW-DF2": [-0.73, 0.35, 10.6, 11.0, 11.3], "r²SCAN+rVV10": [-0.8, 0.35, 10.6, 11.0, 11.3], "optB88-vdW": [-0.79, 0.42, 9.8, 10.4, 10.8], "RPBE": [-0.84, 0.43, 9.7, 10.3, 10.7], "bonds_at_the_saddle": "C–H 1.53 Å", "log10_prefactor": 14.1}, {"step": "W(cyclo[CCHCHCHCH])(Cp)* → W(Cp)* + cyclo[CCHCHCHCH]*", "rev-vdW-DF2": [0.56, 0.95, 3.0, 4.7, 6.0], "r²SCAN+rVV10": [0.37, 1.03, 2.1, 4.0, 5.3], "optB88-vdW": [0.55, 0.93, 3.2, 4.9, 6.1], "RPBE": [0.27, 0.86, 3.9, 5.5, 6.6], "bonds_at_the_saddle": "W–C 3.32 Å", "log10_prefactor": 13.1}, {"step": "W(Cp)* → W* + (Cp)*", "note": "Its lowest proposed path only rose, with no saddle, so the barrier is a lower bound for that path.", "rev-vdW-DF2": [-0.06, 0.13, 11.3, 11.3, 11.3], "r²SCAN+rVV10": [-0.09, 0.14, 11.2, 11.2, 11.2], "optB88-vdW": [0.12, 0.33, 9.1, 9.5, 9.8], "RPBE": [0.57, 0.87, 3.4, 4.8, 5.8], "log10_prefactor": 12.4}, {"step": "(Cp)* → CHCHCHCHCH*", "rev-vdW-DF2": [-0.74, 0.48, 8.3, 9.1, 9.6], "r²SCAN+rVV10": [-0.9, 0.47, 8.3, 9.1, 9.6], "optB88-vdW": [-0.66, 0.5, 8.0, 8.9, 9.5], "RPBE": [-0.61, 0.5, 8.0, 8.8, 9.4], "bonds_at_the_saddle": "C–C 1.98 Å", "log10_prefactor": 13.2}, {"step": "cyclo[CCHCHCHCH]* → CHCHCHCHC*", "rev-vdW-DF2": [-1.03, 0.41, 9.3, 10.0, 10.5], "r²SCAN+rVV10": [-1.13, 0.45, 8.9, 9.7, 10.2], "optB88-vdW": [-1.03, 0.42, 9.2, 9.9, 10.4], "RPBE": [-1.02, 0.42, 9.2, 9.9, 10.4], "bonds_at_the_saddle": "C–C 1.94 Å", "log10_prefactor": 13.6}, {"step": "CHCHCHCHCH* → CHCHCHCHC* + H*", "rev-vdW-DF2": [-0.57, 0.38, 9.8, 10.5, 10.9], "r²SCAN+rVV10": [-0.68, 0.43, 9.3, 10.1, 10.6], "optB88-vdW": [-0.63, 0.35, 10.2, 10.8, 11.2], "RPBE": [-0.68, 0.33, 10.4, 10.9, 11.3], "bonds_at_the_saddle": "C–H 1.54 Å", "log10_prefactor": 13.8}, {"step": "CHCHCHCHC* → CHCCHCHC* + H*", "times": "2", "rev-vdW-DF2": [-0.84, 0.3, 10.7, 11.1, 11.3], "r²SCAN+rVV10": [-1.01, 0.26, 11.1, 11.4, 11.6], "optB88-vdW": [-0.77, 0.37, 9.9, 10.4, 10.8], "RPBE": [-0.81, 0.38, 9.8, 10.3, 10.7], "bonds_at_the_saddle": "C–H 1.42 Å", "log10_prefactor": 13.7}, {"step": "CHCCHCHC* → CCHCHC* + CH*", "times": "2", "rev-vdW-DF2": [-0.34, 0.93, 4.2, 5.8, 7.0], "r²SCAN+rVV10": [-0.53, 0.94, 4.1, 5.8, 6.9], "optB88-vdW": [-0.33, 0.95, 4.0, 5.7, 6.9], "RPBE": [-0.42, 0.95, 4.0, 5.7, 6.9], "bonds_at_the_saddle": "C–C 2.03 Å", "log10_prefactor": 14.0}, {"step": "CCHCHC* → CCHCC* + H*", "times": "2", "rev-vdW-DF2": [-0.03, 0.98, 3.6, 5.2, 6.4], "r²SCAN+rVV10": [-0.11, 1.03, 3.1, 4.8, 6.0], "optB88-vdW": [0.05, 1.07, 2.7, 4.5, 5.7], "RPBE": [0.05, 1.08, 2.6, 4.4, 5.6], "bonds_at_the_saddle": "C–H 1.41 Å", "log10_prefactor": 13.9}, {"step": "CCHCC* → CHC* + C2*", "times": "2", "rev-vdW-DF2": [-1.31, 0.26, 10.4, 10.8, 11.1], "r²SCAN+rVV10": [-1.62, 0.16, 11.5, 11.7, 11.9], "optB88-vdW": [-1.29, 0.31, 9.8, 10.4, 10.7], "RPBE": [-1.33, 0.33, 9.7, 10.2, 10.6], "bonds_at_the_saddle": "C–C 1.80 Å", "log10_prefactor": 13.1}, {"step": "CHC* → C2* + H*", "times": "2", "rev-vdW-DF2": [-0.15, 1.0, 3.8, 5.5, 6.7], "r²SCAN+rVV10": [-0.28, 1.04, 3.5, 5.2, 6.4], "optB88-vdW": [-0.13, 1.04, 3.5, 5.2, 6.4], "RPBE": [-0.12, 1.08, 3.0, 4.9, 6.1], "bonds_at_the_saddle": "C–H 1.61 Å", "log10_prefactor": 14.3}, {"step": "CH* → C* + H*", "times": "2", "rev-vdW-DF2": [0.11, 1.28, 0.6, 2.8, 4.4], "r²SCAN+rVV10": [0.01, 1.27, 0.7, 2.9, 4.4], "optB88-vdW": [0.17, 1.33, 0.1, 2.3, 4.0], "RPBE": [0.25, 1.32, 0.2, 2.5, 4.1], "bonds_at_the_saddle": "C–H 1.58 Å", "log10_prefactor": 14.1}, {"step": "2 H* → H2*", "times": "6", "rev-vdW-DF2": [1.03, 1.07, 2.5, 4.6, 6.0], "r²SCAN+rVV10": [1.21, 1.23, 0.6, 3.0, 4.8], "optB88-vdW": [1.0, 1.05, 2.8, 4.7, 6.1], "RPBE": [1.01, 1.06, 2.7, 4.7, 6.1], "bonds_at_the_saddle": "H–H 1.05 Å", "log10_prefactor": 14.0}, {"step": "H2* → H2(g)", "times": "6", "rev-vdW-DF2": [0.43, 0.43, 10.3, 11.0, 11.5], "r²SCAN+rVV10": [0.58, 0.58, 8.8, 9.7, 10.4], "optB88-vdW": [0.37, 0.37, 11.0, 11.5, 11.9], "RPBE": [0.25, 0.25, 12.2, 12.6, 12.8], "log10_prefactor": 14.8}, {"step": "W* → W(s)", "reaction_energy_eV": {"rev-vdW-DF2": -1.3, "r²SCAN+rVV10": -1.36, "optB88-vdW": -1.22, "RPBE": -1.2}}]}, {"dose": "HCHO", "sum": "5 HCHO(g) + 4 C2* + 2 C* → 5 C2H2(g) + 5 CO(g)", "steps": [{"step": "HCHO(g) → HCHO*", "times": "5", "rev-vdW-DF2": [-2.47, 0.0, 5.2, 5.1, 5.1], "r²SCAN+rVV10": [-2.85, 0.0, 5.2, 5.1, 5.1], "optB88-vdW": [-2.38, 0.0, 5.2, 5.1, 5.1], "RPBE": [-1.67, 0.0, 5.2, 5.1, 5.1]}, {"step": "HCHO* → HCO* + H*", "times": "5", "rev-vdW-DF2": [-0.59, 0.33, 10.6, 11.0, 11.4], "r²SCAN+rVV10": [-0.68, 0.34, 10.5, 11.0, 11.4], "optB88-vdW": [-0.57, 0.37, 10.2, 10.7, 11.1], "RPBE": [-0.58, 0.35, 10.4, 10.9, 11.3], "bonds_at_the_saddle": "C–H 1.61 Å", "log10_prefactor": 14.0}, {"step": "HCO* → CH* + O*", "times": "5", "rev-vdW-DF2": [-1.98, 0.18, 11.6, 11.9, 12.1], "r²SCAN+rVV10": [-2.2, 0.19, 11.4, 11.7, 12.0], "optB88-vdW": [-1.98, 0.15, 11.8, 12.1, 12.3], "RPBE": [-1.97, 0.18, 11.5, 11.8, 12.1], "bonds_at_the_saddle": "C–O 1.81 Å", "log10_prefactor": 13.4}, {"step": "C2* + O* → CCO*", "times": "4", "rev-vdW-DF2": [2.29, 2.89, -17.4, -12.1, -8.3], "r²SCAN+rVV10": [2.57, 3.2, -20.7, -14.8, -10.6], "optB88-vdW": [2.31, 2.9, -17.4, -12.1, -8.3], "RPBE": [2.12, 2.87, -17.2, -11.9, -8.1], "bonds_at_the_saddle": "C–O 1.58 Å", "log10_prefactor": 13.4}, {"step": "CCO* → CO* + C*", "times": "4", "rev-vdW-DF2": [-0.27, 0.83, 4.9, 6.5, 7.6], "r²SCAN+rVV10": [-0.43, 0.89, 4.3, 6.0, 7.1], "optB88-vdW": [-0.26, 0.77, 5.6, 7.0, 8.0], "RPBE": [-0.22, 0.62, 7.2, 8.3, 9.2], "bonds_at_the_saddle": "C–C 1.76 Å", "log10_prefactor": 13.8}, {"step": "CH* + C* → CHC*", "times": "5", "rev-vdW-DF2": [0.09, 1.43, -2.2, 0.4, 2.3], "r²SCAN+rVV10": [0.22, 1.57, -3.8, -0.8, 1.2], "optB88-vdW": [0.07, 1.4, -1.9, 0.7, 2.5], "RPBE": [0.01, 1.34, -1.3, 1.2, 3.0], "bonds_at_the_saddle": "C–C 2.01 Å", "log10_prefactor": 13.0}, {"step": "CHC* + H* → C2H2*", "times": "5", "rev-vdW-DF2": [0.01, 1.15, 1.4, 3.6, 5.1], "r²SCAN+rVV10": [0.11, 1.32, -0.4, 2.1, 3.8], "optB88-vdW": [-0.02, 1.16, 1.4, 3.5, 5.0], "RPBE": [-0.02, 1.19, 1.0, 3.2, 4.8], "bonds_at_the_saddle": "C–H 1.66 Å", "log10_prefactor": 13.7}, {"step": "C2H2* → C2H2(g)", "times": "5", "rev-vdW-DF2": [4.53, 4.53, -30.6, -22.2, -16.4], "r²SCAN+rVV10": [5.02, 5.02, -35.8, -26.5, -20.1], "optB88-vdW": [4.32, 4.32, -28.4, -20.5, -14.9], "RPBE": [3.84, 3.84, -23.3, -16.2, -11.3], "log10_prefactor": 17.6}, {"step": "C* + O* → CO*", "rev-vdW-DF2": [1.85, 2.49, -13.0, -8.4, -5.2], "r²SCAN+rVV10": [2.06, 2.76, -15.9, -10.8, -7.2], "optB88-vdW": [1.81, 2.45, -12.6, -8.0, -4.9], "RPBE": [1.53, 2.36, -11.6, -7.2, -4.2], "bonds_at_the_saddle": "C–O 1.88 Å", "log10_prefactor": 13.5}, {"step": "CO* → CO(g)", "times": "5", "rev-vdW-DF2": [2.05, 2.05, -5.1, -1.4, 1.2], "r²SCAN+rVV10": [2.33, 2.33, -8.1, -3.9, -1.0], "optB88-vdW": [1.95, 1.95, -4.0, -0.5, 1.9], "RPBE": [1.52, 1.52, 0.5, 3.2, 5.1], "log10_prefactor": 16.6}]}]}, "competing_reactions": {"fastest_steps_of_each_reactant_and_ligand": {"WH2Cp2*": [{"step": "WH2Cp2* → WHCp2* + H*", "values": "as above"}, {"step": "WH2Cp2* → WH2(Cp)* + (Cp)*", "rev-vdW-DF2": [-0.29, 0.46, 8.0, 8.8, 9.4], "r²SCAN+rVV10": [-0.49, 0.41, 8.6, 9.4, 9.8], "optB88-vdW": [-0.3, 0.52, 7.5, 8.4, 9.0], "RPBE": [-0.63, 0.4, 8.7, 9.4, 9.9], "bonds_at_the_saddle": "W–C 2.75 Å", "log10_prefactor": 12.9}, {"step": "WH2Cp2* → WH2(cyclo[CCHCHCHCH])(Cp)* + H*", "rev-vdW-DF2": [-0.81, 0.75, 6.8, 8.0, 8.8], "r²SCAN+rVV10": [-0.9, 0.83, 6.0, 7.3, 8.3], "optB88-vdW": [-0.81, 0.79, 6.4, 7.7, 8.6], "RPBE": [-0.84, 0.8, 6.3, 7.6, 8.5], "bonds_at_the_saddle": "C–H 1.69 Å", "log10_prefactor": 14.6}, {"step": "WH2Cp2* → WH2Cp2(g)", "rev-vdW-DF2": [5.02, 5.02, -36.2, -26.7, -20.1], "r²SCAN+rVV10": [5.53, 5.53, -41.6, -31.2, -24.0], "optB88-vdW": [4.8, 4.8, -33.9, -24.9, -18.5], "RPBE": [2.82, 2.82, -12.7, -7.4, -3.7], "log10_prefactor": 17.4}], "HCHO*": [{"step": "HCHO* → HCO* + H*", "values": "as above"}, {"step": "HCHO* → CH2* + O*", "rev-vdW-DF2": [-1.69, 0.31, 10.3, 10.8, 11.2], "r²SCAN+rVV10": [-1.81, 0.35, 9.9, 10.5, 10.9], "optB88-vdW": [-1.68, 0.29, 10.4, 10.9, 11.3], "RPBE": [-1.63, 0.32, 10.2, 10.7, 11.1], "bonds_at_the_saddle": "C–O 1.86 Å", "log10_prefactor": 13.5}, {"step": "HCHO* → HCHO(g)", "rev-vdW-DF2": [2.47, 2.47, -8.6, -4.1, -1.0], "r²SCAN+rVV10": [2.85, 2.85, -12.6, -7.4, -3.8], "optB88-vdW": [2.38, 2.38, -7.6, -3.3, -0.3], "RPBE": [1.67, 1.67, 0.0, 3.0, 5.1], "log10_prefactor": 17.6}], "(Cp)*": [{"step": "(Cp)* → CHCHCHCHCH*", "values": "as above"}, {"step": "(Cp)* → cyclo[CCHCHCHCH]* + H*", "rev-vdW-DF2": [-0.29, 0.91, 5.3, 6.8, 7.8], "r²SCAN+rVV10": [-0.45, 0.95, 4.9, 6.5, 7.5], "optB88-vdW": [-0.25, 0.95, 4.9, 6.5, 7.5], "RPBE": [-0.27, 0.94, 5.1, 6.6, 7.6], "bonds_at_the_saddle": "C–H 1.63 Å", "log10_prefactor": 14.8}]}, "the_precursor_alone": {"about": "One dose and purge of the precursor on the clean face at 400 °C, in rev-vdW-DF2's simulation.", "gases_given_off_less_taken_up_per_nm2": {"H2(g)": 8.4, "WH2Cp2(g)": -1.6, "C2H2(g)": 0.051}, "left_on_each_nm2": {"C2*": 4.7, "CCHCC*": 1.3, "CHCCHCHC*": 0.13}, "one_of_its_routes": "WH2Cp2(g) → W(s) + 2 CCHCC* + 5 H2(g) + C2*", "steps": [{"step": "WH2Cp2(g) → WH2Cp2*", "values": "as above"}, {"step": "WH2Cp2* → WHCp2* + H*", "values": "as above"}, {"step": "WHCp2* → WCp2* + H*", "values": "as above"}, {"step": "WCp2* → W(cyclo[CCHCHCHCH])(Cp)* + H*", "values": "as above"}, {"step": "W(cyclo[CCHCHCHCH])(Cp)* → W(Cp)* + cyclo[CCHCHCHCH]*", "values": "as above"}, {"step": "W(Cp)* → W* + (Cp)*", "values": "as above"}, {"step": "(Cp)* → CHCHCHCHCH*", "values": "as above"}, {"step": "cyclo[CCHCHCHCH]* → CHCHCHCHC*", "values": "as above"}, {"step": "CHCHCHCHCH* → CHCHCHCHC* + H*", "values": "as above"}, {"step": "CHCHCHCHC* → CHCCHCHC* + H*", "times": "2", "values": "as above"}, {"step": "CHCCHCHC* → CCHCHC* + CH*", "times": "2", "values": "as above"}, {"step": "CCHCHC* → CCHCC* + H*", "times": "2", "values": "as above"}, {"step": "CH* → C* + H*", "times": "2", "values": "as above"}, {"step": "2 C* → C2*", "rev-vdW-DF2": [-0.17, 1.71, -4.8, -1.7, 0.5], "r²SCAN+rVV10": [-0.07, 1.87, -6.5, -3.1, -0.7], "optB88-vdW": [-0.24, 1.65, -4.1, -1.1, 1.0], "RPBE": [-0.37, 1.5, -2.5, 0.2, 2.2], "bonds_at_the_saddle": "C–C 2.04 Å", "log10_prefactor": 13.4}, {"step": "2 H* → H2*", "times": "5", "values": "as above"}, {"step": "H2* → H2(g)", "times": "5", "values": "as above"}, {"step": "W* → W(s)", "values": "as above"}]}, "by_thermodynamics": {"about": "Each reactant's most favourable overall reaction by itself or with the film, whatever its rate, among the calculated solids and this network's gases, by rev-vdW-DF2's free energy at 300 °C.", "WH2Cp2": {"reaction": "9 W(s) + WH2Cp2(g) → 10 WC(s) + 6 H2(g)", "electronic energy, and free energy at 200, 300 and 400 °C with each gas at 1 bar, in eV": {"rev-vdW-DF2": [-6.65, -10.3, -10.79, -11.28], "r²SCAN+rVV10": [-6.09, -9.73, -10.22, -10.72], "optB88-vdW": [-6.27, -9.92, -10.41, -10.9], "RPBE": [-3.11, -6.76, -7.25, -7.74]}, "agreement": "The functionals agree on the sign at 300 °C, where they differ by up to 3.54 eV, or 37% of its mean size."}, "HCHO": {"reaction": "1.362 W(s) + HCHO(g) → 0.02128 W17O47(s) + WC(s) + H2(g)", "electronic energy, and free energy at 200, 300 and 400 °C with each gas at 1 bar, in eV": {"rev-vdW-DF2": [-2.45, -2.29, -2.23, -2.17], "r²SCAN+rVV10": [-2.53, -2.37, -2.31, -2.25], "optB88-vdW": [-2.52, -2.36, -2.3, -2.24], "RPBE": [-1.68, -1.52, -1.45, -1.39]}, "agreement": "The functionals agree on the sign at 300 °C, where they differ by up to 0.86 eV, or 41% of its mean size."}}, "decomposition_in_the_gas": {"method": "Single points in Gaussian bases in our DFT code, on PBE0-D3(BJ) structures, for the single steps that a search with the learned potential OrbMol-v2 found likeliest. Saddles have transition-state theory's rates, and bonds that break without one a ceiling, from rejoining at every collision. The rates are for 10 Pa of the vapour in 100 Pa of N2, and are forward ones alone, so less is lost where the products rejoin. Surfaces, chains and routes of several steps aren't counted, and can be far faster. Against 5 measured rates of silanes' and aluminium alkyls' eliminations at high pressure, the rates were off by a mean factor of 18.1 in ωB97M-V, 19.8 in PBE0-D3(BJ) and 86.0 in r²SCAN-D4. As free-energy barriers, in ωB97M-V, 8 differences between them of over 0.2 eV (0.68 on average) were 29% off, and 100% had the right sign. So ωB97M-V missed our pass mark (tenfold, with differences under 50% off and 85% right in sign). No transition metal's rate was checked, nor the slowing at low pressure. These rates aren't in the simulation.", "WH2Cp2": {"fastest_at_400_°C": "WH2Cp2 → WCp2 + H2", "doubts": ["Some of these results are doubtful; see the notes after them."], "log10 of a ceiling on the calculated channels' forward rate per second at 200, 300 and 400 °C": {"ωB97M-V": [0.0, 3.2, 5.3], "PBE0-D3(BJ)": [-0.8, 2.5, 4.8], "r²SCAN-D4": [-0.6, 2.7, 5.0], "ωB97M(2)": [-3.0, 0.8, 3.4], "CCSD(T)": [-1.4, 2.0, 4.4]}, "notes_on_the_results": {"doubts": ["The fastest channel, WH2Cp2 → WCp2 + H2, needs a change of spin, so its real rate may be lower by many powers of ten."]}}, "HCHO": {"fastest_at_400_°C": "HCHO → CO + H2", "log10 of the calculated channels' forward rate per second at 200, 300 and 400 °C": {"ωB97M-V": [-27.2, -20.6, -16.0], "PBE0-D3(BJ)": [-26.6, -20.1, -15.5], "r²SCAN-D4": [-25.1, -18.9, -14.5], "ωB97M(2)": [-28.1, -21.3, -16.5], "CCSD(T)": [-27.1, -20.5, -15.9]}}}}, "simulated_growth": {"about": "Simulated every 25 °C. Growth is the metal's atoms a nm² in the last cycle, and counts from 0.15. It's unlimited, as in chemical vapour deposition, if it's over 30 or if a dose of the precursor by itself still deposits over a quarter as much after 200 to 1,900 s of it, on the shared steps, which lack any traps or routes that this cycle's add. That deposit may then still be changing, by tenfold or more. What one reactant deposits otherwise is named at about that share, and etching is a net loss of the metal. Such rates assume an endless supply of gas. Self-limited growth needn't be saturated, since the cycle may clear the residues that stop a reactant by itself. A window is where growth is self-limited, the metal's share of the deposit is within 9 at.% of the film's, the precursor doesn't go on depositing with its residues, and no foreign solid is named. One is named only if it's favoured at the end of every dose (in unlimited growth, of the precursor's), among the elements and the incomplete set of compounds, nearly all binary, that were calculated. The face also has to hold over one atom a nm² of each of its foreign elements, even if only in whole ligands, so a solid may be favoured within a window too. Of several, the one that gains most for each of its atoms is named, though another may be more stable. All four functionals put every checked deposition from a halide, a carbonyl or RuO4 too far uphill, by about half of its enthalpy's mean size, so a lack of growth, or etching, may be false even where they agree.", "doubt": "As the precursor lands, a ligand already lets go of much of its hold on the metal, so its binding includes that, and its first barriers aren't those of the whole molecule. Whether a search finds such a form is partly chance, and can make similar precursors' binding differ by over 2 eV. The precursor's carbon has no sink in the model's main runs, so any that stays shuts the face, and limits the growth by assumption. A lack of deposition by the precursor alone, or a window's upper end, is therefore no sign that it's stable. In the other limit, if its carbon can also become graphite with no barrier, which may be too easy, the precursor alone first goes on depositing at 150 °C in rev-vdW-DF2. Only bare C atoms and chains become graphite, so any other fragments can jam the face, and delay that by over 100 K. Near or below the simulated amounts of O*, DFT's layers rebuild the face or react, so their saturation is unsure, and a real face may go on reacting.", "rev-vdW-DF2": {"outcomes": {"50 to 475 °C": "no growth of W, with solid C favoured", "500 to 650 °C": "self-limited growth, with solid C favoured"}, "°C": [100, 150, 200, 250, 300, 350, 400], "W in a cycle": [0, 0, 0, 0, 0, 0, 0], "W from the precursor alone, with no sink for its carbon": [0, 0, 0, 0, 0, 0, 0], "W from the precursor alone, if its residues can form solids, and its carbon graphite, with no barrier": [0, 0.72, 2.1, 7.6, 89, 930, 7000], "C left in broken ligands by its first dose": [18, 18, 18, 17, 17, 16, 15], "at_400_°C_where_the_cycles_give_no_growth": {"left_on_each_nm2": {"O*": 14, "C2*": 6.3, "CCHCC*": 0.47}}}, "r²SCAN+rVV10": {"outcomes": {"50 to 550 °C": "no growth of W, with solid C favoured", "575 to 650 °C": "self-limited growth, with solid C favoured"}, "°C": [100, 150, 200, 250, 300, 350, 400], "W in a cycle": [0, 0, 0, 0, 0, 0, 0], "W from the precursor alone, with no sink for its carbon": [0, 0, 0, 0, 0, 0, 0], "W from the precursor alone, if its residues can form solids, and its carbon graphite, with no barrier": [0, 0.017, 1.6, 3.0, 22, 220, 1900], "C left in broken ligands by its first dose": [15, 18, 18, 18, 17, 16, 16], "at_400_°C_where_the_cycles_give_no_growth": {"left_on_each_nm2": {"O*": 14, "C2*": 5.9, "CCHCC*": 0.58, "CHCCHCHC*": 0.15}}}, "optB88-vdW": {"outcomes": {"50 to 450 °C": "no growth of W, with solid C favoured", "475 to 650 °C": "self-limited growth, with solid C favoured"}, "°C": [100, 150, 200, 250, 300, 350, 400], "W in a cycle": [0, 0, 0, 0, 0, 0, 0], "W from the precursor alone, with no sink for its carbon": [0, 0, 0, 0, 0, 0, 0], "W from the precursor alone, if its residues can form solids, and its carbon graphite, with no barrier": [0, 0.89, 2.0, 6.6, 82, 880, 6200], "C left in broken ligands by its first dose": [18, 18, 18, 17, 17, 16, 16], "at_400_°C_where_the_cycles_give_no_growth": {"left_on_each_nm2": {"O*": 8.3, "CHCCHCHC*": 3.5, "CCHCC*": 0.82, "C2*": 0.58}}}, "RPBE": {"outcomes": {"50 to 650 °C": "no growth of W, with solid C favoured"}, "°C": [100, 150, 200, 250, 300, 350, 400], "W in a cycle": [0, 0, 0, 0, 0, 0, 0], "W from the precursor alone, with no sink for its carbon": [0, 0, 0, 0, 0, 0, 0], "W from the precursor alone, if its residues can form solids, and its carbon graphite, with no barrier": [0.15, 2.3, 26, 450, 5000, 37000, 100000], "C left in broken ligands by its first dose": [18, 18, 17, 16, 15, 14, 14], "at_400_°C_where_the_cycles_give_no_growth": {"left_on_each_nm2": {"C2*": 5.2, "CCHCC*": 1.2, "O*": 1.1}}}, "rev-vdW-DF2, if every adsorbate crowds every other": {"50 to 300 °C": "no growth of W, with solid C favoured", "325 to 650 °C": "no growth of W, with solid W17O47 favoured"}}, "one_simulated_cycle": {"about": "Cycle 6 of rev-vdW-DF2's simulation at 500 °C, on each nm². Only the largest amounts are given.", "doses": [{"dose": "WH2Cp2", "gases_given_off_less_taken_up": {"H2(g)": 1.3, "CO(g)": 0.37, "WH2Cp2(g)": -0.23, "C2H2(g)": 0.032}, "left_after_its_purge": {"O*": 12, "C2*": 6.8, "C*": 0.23}}, {"dose": "HCHO", "gases_given_off_less_taken_up": {"HCHO(g)": -550000, "H2(g)": 550000, "CO(g)": 550000, "CO2(g)": 3.3, "C2H2(g)": 2.8}, "left_after_its_purge": {"O*": 12, "C2*": 5.9, "C*": 0.26}}]}, "simulated_window_up_to_400_°C": {"rev-vdW-DF2": "none", "r²SCAN+rVV10": "none", "optB88-vdW": "none", "RPBE": "none", "agreement": "No functional has one.", "rev-vdW-DF2, if every adsorbate crowds every other": "none", "rev-vdW-DF2, if the steps whose tops weren't found have no barrier": "none"}}